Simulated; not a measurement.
{"formula": "SnGeTe2", "space_group": "R-3m", "property": "spin–orbit splittings at the band edges", "method": {"name": "r²SCAN with spin–orbit coupling", "program": "dft", "known_error": "In our tests on 11 semiconductors with no atom heavier than tellurium, r²SCAN's split-off energies were typically 5% under the measured ones (in Carrier and Wei, arXiv:cond-mat/0403409), while its gaps are usually too narrow, and its spin splittings have had only one test against measurement (Sakano et al., arXiv:1205.3005)."}, "notes": ["The bands, and so the gap, were made self-consistent with spin–orbit coupling, with no atom moved.", "The remaining notes are on the crystal's structure and ground state.", "With spin–orbit coupling a gap in r²SCAN+rVV10 is usually too narrow, so it needn't be nearer the real one than the gap without."], "caution": "The crystal's structure or ground state is in some doubt; see the notes after the results.", "structure": {"cell": {"a": 4.337, "c": 21.304}, "sites": [["Sn", "3a", 0, 0, 0], ["Ge", "3b", 0, 0, 0.5], ["Te", "6c", 0, 0, 0.2443]], "relaxed_in": "r²SCAN+rVV10", "starting_structure": "a calculated one from the Alexandria database"}, "values": {"r²SCAN_gap_without_the_coupling_eV": 0.18, "r²SCAN_gap_with_the_coupling_eV": 0.0}, "ground_state": {"method": "r²SCAN+rVV10", "program": "dft", "energy_above_hull_meV_per_atom": 36, "magnetic_order": "none"}, "notes_on_the_results": {"notes": ["With the coupling any gap is under 0.05 eV in this functional, so there are no band edges to tell of.", "HSE06 with the coupling keeps a gap, of 0.18 eV.", "The remaining notes are on the crystal's structure and ground state.", "In r²SCAN+rVV10, a gap as narrow as this crystal's is often half the real one, or less."]}, "run_times": {"this_property": ["r²SCAN single point, 2 runs (4 atoms): 4 s (108 k-points) and 6 s (392 k-points) on 4 vCPUs (AMD EPYC).", "r²SCAN single point with band energies, 4 runs (4 atoms, 196 k-points): from 4 s (bands at 18 k-points) to 6 s (bands at 37 k-points) on 4 vCPUs (AMD EPYC), summing to 21 s.", "r²SCAN+SOC single point with band energies (4 atoms, 108 k-points, with a search for the band edges over many further k-points): 8 s on 16 vCPUs (AMD EPYC).", "Together these used 4.2 vCPU-minutes."]}}